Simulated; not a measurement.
{"formula": "NiTe2", "space_group": "P-3m1", "property": "sound speeds, the Debye temperature, and rough estimates of the thermal conductivity", "method": {"name": "Christoffel's equation for sound, starting from the crystal as relaxed in r²SCAN", "program": "VASP 6.6.1", "run_in": "r²SCAN", "by_quantity": ["Debye temperature, longitudinal speed of sound, transverse speed of sound: r²SCAN, from the elastic constants"], "in_general": "The elastic constants, from strained cells in the ground state's own method, give the speeds and the Debye temperature. Cahill's model gives the conductivity of a glass, and Slack's formula a rough one for the crystal, with no scattering calculated and the anharmonicity guessed from Poisson's ratio. In our test on 51 measured crystals, with r²SCAN's elastic constants, Slack's was typically off by a factor of 2.6, either way. The ground state's own program gives the stresses. Our own scripts fit the elastic constants to them, and apply the published formulas.", "caveats": ["r²SCAN has no long-range dispersion forces, so any speed that rests on contacts between neutral layers, chains or molecules is unsure."]}, "notes": ["r²SCAN has no long-range dispersion forces, so any speed that rests on contacts between neutral layers, chains or molecules is unsure."], "values": {"longitudinal_sound_speed_of_a_polycrystal_in_km/s": 3.08, "shear_sound_speed_of_a_polycrystal_in_km/s": 1.64, "Debye_mean_of_the_sound_speeds_in_km/s": 1.62, "highest_sound_speed_in_any_direction_in_km/s": 4.21, "lowest_sound_speed_in_any_direction_in_km/s": 1.03, "acoustic_impedance_of_a_polycrystal_in_MRayl": 22.9, "Debye_temperature_from_the_elastic_constants_in_K": 169, "least_lattice_thermal_conductivity_at_300_K_by_Cahill's_model_in_W/(m_K)": 0.42, "lattice_thermal_conductivity_at_300_K_by_Slack's_formula_in_W/(m_K)": null}, "structure": {"cell": {"a": 3.861, "c": 5.43}, "sites": [["Ni", "1a", 0, 0, 0], ["Te", "2d", "1/3", "2/3", 0.2394]], "relaxed_in": "r²SCAN", "starting_structure": "a measured one from the Crystallography Open Database"}, "notes_on_the_results": {"notes": ["Sound, from the elastic constants by VASP's r²SCAN: in a polycrystal 3.08 km/s lengthwise and 1.64 in shear, from a bulk modulus of 43.8 GPa, a shear modulus of 19.9 GPa and a density of 7.44 g/cm³. Its acoustic impedance is 22.9 MRayl.", "The three waves' speeds in km/s are 4.20, 2.43 and 1.03 along a; 2.22, 1.08 and 1.08 along c. Over all directions they range from 1.03 to 4.21.", "Debye temperature: 169 K, from a mean speed of 1.62 km/s, which is over the single crystal's directions and weights the slowest waves most.", "Cahill's model gives 0.42 W/(m K) at 300 K for the conductivity that its lattice would have as a glass, which is roughly the least that it could have.", "In r²SCAN it is a metal, whose electrons carry and scatter heat, so Slack's estimate is left out."]}, "run_times": {"this_calculation": ["The learned potential PET-OMat, finite-difference Hessian to precondition DFT's relaxation, 4 runs (3 atoms): 13 to 16 s each on 4 vCPUs (Intel Xeon), summing to 55 s.", "VASP, r²SCAN relaxation in a fixed cell for the elastic constants, 4 runs (3 atoms, 5,054 k-points): from 12 min (3 steps) to 19 min (4 steps) on 32 vCPUs, summing to 61 min.", "Together these used 33 vCPU-hours."]}}